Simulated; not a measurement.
{"material": "amorphous Sb₃₀Se₄₁S₂₉", "nominal_atomic_percent": {"S": 29.0, "Sb": 30.0, "Se": 41.0}, "how_its_cells_were_made": "A learned potential (a NEP) cooled 6 melts of about 100 atoms (starting temperature 1200 K) at 0.7 K/ps, under 0.3 GPa, and another, PET-MAD, annealed them. VASP, in r²SCAN+rVV10 without spin, then relaxed each glass's atoms and volume at 0 K. The melts were cooled under a load, which was chosen to bring six trial glasses near their measured densities. So fast a quench leaves more disorder than a real glass has, and the composition may really crystallise or unmix.", "cell": "Number 5 of 6. One cell's values scatter about the glass's.", "atoms_in_the_cell": {"S": 29, "Sb": 30, "Se": 41}, "structure": {"method": "A learned potential's quench, last relaxed in r²SCAN+rVV10 by our DFT code.", "cubic_cell_side_angstrom": 14.187, "positions_angstrom": {"S": [[5.5, 13.65, 4.4], [12.01, 10.18, 11.3], [10.58, 3.38, 8.59], [10.86, 13.27, 1.7], [13.11, 4.03, 5.98], [4.8, 8.74, 13.07], [6.87, 2.99, 7.54], [13.53, 9.72, 5.12], [13.52, 0.36, 6.22], [5.68, 12.47, 13.27], [9.82, 1.77, 5.61], [13.01, 4.51, 10.35], [0.57, 4.99, 13.38], [2.91, 11.32, 8.85], [3.65, 12.14, 1.83], [12.8, 0.88, 11.1], [12.45, 8.32, 8.19], [0.79, 12.08, 11.63], [8.02, 2.13, 10.26], [10.8, 14.06, 8.76], [11.08, 6.72, 5.18], [9.97, 14.17, 4.71], [10.8, 10.55, 0.55], [4.63, 9.38, 4.42], [8.06, 10.39, 12.4], [1.87, 9.05, 2.43], [13.54, 11.84, 8.45], [0.15, 12.05, 1.5], [4.12, 1.44, 1.44]], "Sb": [[4.55, 11.59, 10.83], [11.95, 4.73, 3.93], [8.52, 8.41, 3.45], [13.74, 9.64, 1.81], [9.09, 5.13, 0.33], [6.78, 2.98, 5.04], [4.54, 12.43, 6.36], [9.58, 1.55, 0.72], [7.25, 8.3, 13.42], [9.06, 1.45, 8.08], [1.23, 3.98, 11.19], [13.35, 7.41, 6.01], [3.49, 13.42, 13.95], [12.2, 6.02, 12.09], [12.4, 13.62, 4.12], [12.54, 1.66, 8.73], [12.68, 13.15, 0.06], [10.06, 3.18, 11.3], [8.59, 11.76, 0.27], [3.34, 14.05, 3.33], [0.08, 10.19, 10.1], [6.97, 0.19, 11.88], [4.59, 7.94, 10.73], [0.68, 2.33, 5.53], [7.86, 5.36, 7.72], [2.16, 9.45, 4.81], [1.99, 7.01, 13.6], [4.06, 4.38, 7.74], [11.92, 10.49, 7.21], [2.02, 13.63, 9.05]], "Se": [[3.33, 0.45, 7.01], [3.67, 2.84, 12.39], [10.5, 10.87, 9.86], [4.02, 14.13, 10.68], [12.82, 1.71, 2.88], [6.1, 2.34, 1.88], [8.03, 3.06, 13.24], [6.94, 9.38, 1.59], [1.85, 5.74, 7.32], [8.32, 11.39, 5.8], [2.19, 8.08, 7.18], [4.54, 4.86, 13.11], [7.48, 12.64, 9.85], [0.63, 1.48, 11.83], [1.5, 2.88, 7.96], [13.77, 1.3, 0.72], [5.11, 7.24, 4.37], [9.65, 5.76, 11.21], [13.9, 6.31, 2.93], [7.53, 0.44, 1.91], [5.69, 5.63, 11.15], [8.97, 9.03, 9.74], [9.13, 8.29, 7.51], [2.51, 11.08, 12.61], [10.38, 8.45, 14.1], [10.59, 7.51, 2.07], [5.6, 6.64, 7.73], [7.28, 9.42, 6.51], [2.1, 7.29, 10.99], [7.06, 13.79, 7.89], [9.66, 10.71, 3.9], [4.75, 6.8, 2.07], [9.04, 3.65, 2.45], [8.07, 5.26, 5.13], [3.22, 4.95, 2.07], [4.27, 3.79, 5.21], [2.14, 11.95, 5.35], [9.38, 13.65, 12.71], [1.73, 5.4, 3.8], [14.12, 8.72, 13.58], [11.57, 4.45, 14.13]]}}, "density": {"method": "The volume that VASP's r²SCAN+rVV10 gave after the learned potential's quench.", "known_error": "It was about 4% under the measured density in 32 chalcogenide glasses and films.", "g_per_cm3": 4.55}, "thermal_conductivity": {"method": "Calculated by the harmonic theory of Allen and Feldman, in r²SCAN+rVV10 without spin, by our plane-wave PAW DFT code. That relaxed the cell's atoms again at its volume, to 0.003 eV/Å, and found its force constants by perturbation theory, at 300 eV and Γ. They were interpolated to 4×4×4 wavevectors. The long-ranged forces of the Born charges are left out in this cell, where the filled and empty levels at that k-point, which may be a defect's, lie within 0.5 eV, and the levels there are smeared by 0.05 eV. A mode's diffusivity sums its couplings to the others by the heat flux, and we gave that sum's delta function a Gaussian's standard deviation of 0.4 meV, which is four spacings of the lower half of the modes. The modes have Bose–Einstein statistics, and the structure is frozen at every temperature. Anharmonicity, the long free paths of sound waves, any electrons' heat and a film's interfaces are left out.", "known_error": "It usually reads low, and it failed its check on changes. For about 35 chalcogenide glasses and films at room temperature, it gave a median of about 0.75 of the measured value, and 0.6 to 1.15 for eight in ten. Most bulk selenides read about 0.7, as did Ge₂Sb₂Te₅, the best-measured film, while one laboratory's films and two Te-rich glasses mostly read high. It followed the changes among bulk Ge–Ga–Se glasses, but among like tellurides it did worse than assuming none. Other temperatures are unchecked, and many such glasses soften or crystallise below 600 K.", "at_300_k_w_per_m_k": 0.157, "along_x_y_and_z_at_300_k_w_per_m_k": [0.156, 0.153, 0.164], "by_temperature_w_per_m_k": {"100 K": 0.141, "150 K": 0.15, "200 K": 0.154, "250 K": 0.156, "300 K": 0.157, "400 K": 0.159, "500 K": 0.159, "600 K": 0.16}}, "run_times": ["r²SCAN+rVV10 relaxation, perturbation theory and Allen–Feldman sums in our DFT code (100 atoms): 837 s on 16 vCPUs (AMD EPYC)."]}